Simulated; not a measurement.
{"property": "hyperfine couplings of a paramagnetic defect, as ESR and ENDOR would see them", "host": "3C-SiC", "formula": "SiC", "defect": "F on a site of C", "symbol": "F_C", "charge": 2, "spin_S": "1/2", "method": "Every coupling is calculated by DFT, and not measured, in the plane-wave PAW program VASP 6.6.1 (a patched build), with the tensors as in Szász, Hornos, Marsman and Gali (Phys. Rev. B 88, 075202). Each is under its method's name: the screened hybrid HSE06; DD-PBE0, an unscreened hybrid with a share of 1/ε∞ = 0.153 of exact exchange (with ε∞ from r²SCAN in our DFT code); the meta-GGA r²SCAN; or the GGA PBEsol. With less exact exchange a trapped carrier tends to spread further. The cell has 216 sites, on r²SCAN's lattice from our DFT code, with the Γ point alone, a cutoff of 400 eV and the PAW files C, F and Si_GW. The starting structure and the spin came from an earlier search over sites, shapes and spins, in r²SCAN and HSE06 in our DFT code. HSE06 relaxed it at that spin, aiming at forces under 0.05 eV/Å. Each method was then made self-consistent at that one structure and spin, from HSE06's orbitals. The contact term includes VASP's perturbative term for the core's polarisation at C and F, which VASP finds with a GGA's potential in every method. It leaves out the frozen core's polarisation at Si. The calculation is scalar-relativistic, with no spin–orbit coupling, and so has no g shift and no orbital term. It has no vibrations either. Nuclear spins, moments and abundances are from EasySpin's table, after Stone (IAEA INDC(NDS)-0658 and 0650).", "lab_check": "For nuclei other than transition-metal guests' own, the method passed its check against 73 measured couplings of 45 centres: HSE06's median error in a coupling's size was 7%, with 65 within 30%. DD-PBE0's was 7%, r²SCAN's 10% and PBEsol's 19%. HSE06's median error in 16 measured quadrupole couplings' sizes was 8%, and 58 of 71 centres had the point group of their source's model. Signs weren't checked, and many of the measured values were read from abstracts or from others' tables. Another 8 measured centres have no finished calculation.", "known_error": "In tests in HSE06 on a few centres, the largest coupling of the atom with the most spin changed by up to 7% in a cell twice as large (5 centres, in SiC, AlN, Si₃N₄ and HfO₂), by up to 3% with a higher cutoff and finer grids (9 centres), and by under 1% when relaxed further (10). In the first two of those tests, weaker couplings changed by up to 11% and 6%. All of those were at the Γ point. For five more centres in smaller cells of InGaZnO₄, In₂O₃ and ZnO, three of them at a mean-value point, the higher cutoff and finer grids changed none by over 4%. In narrower gaps the spin reaches further, and the errors are larger: for Se⁺ in Si, in PBEsol, 512 sites on a mesh changed the nearest Si's coupling by about 20%, and a weaker one by over a factor of two. Each PAW file was tested on a few small radicals or free ions, against all-electron X2C in PySCF in the same functional, with the coupling's operator by our own code. Each isotope below has VASP's error in a for the worst test with s-like spin, and for the worst with pure p or d spin, whose a comes from polarisation alone, where there was such a test. Those errors are percentages of the all-electron HSE06 value, and a positive one lies on the side away from zero. With p or d spin, much of r²SCAN's and PBEsol's difference from HSE06 in a is this error in the core's treatment, so b and the atoms' spins compare the functionals more fairly. The field gradients weren't tested in that way. Quadrupole couplings of B, Zn, Ga, Ge and In may be somewhat off. Searching 47 defects again, with three times the random moves, found a state that was over 0.1 eV lower at 5 of their 154 stable charges (3%), all in oxides.", "definitions": "Couplings are for H = S·A·I, with the state's whole spin S, and include the sign of the isotope's magnetic moment. The isotropic part a is the contact term. The axial part b is half of the dipolar principal value of largest size, so an axial tensor has a + 2b along its axis and a − b across it. At g = 2, 28.0 MHz splits a line by 1 mT. Vzz is the electric field gradient's principal value of largest size, and η is |Vxx − Vyy|/|Vzz|. In the methods other than HSE06, b and Vzz are from the principal values whose axes lie nearest to HSE06's. An atom's spin is the net spin, in electrons, of all the space that is nearer to it than to any other atom, so a vacancy's is shared among its neighbours. The parts by angular momentum are those within its PAW sphere, which misses much of a diffuse orbital and can take in some of a neighbour's. Places are in Å from the defect's middle. They and the axes are in the Cartesian frame of the primitive cell below. A small v is a vacancy.", "notes": ["In HSE06 19% of the net spin lies on the half of the cell's atoms that are furthest from the defect and from its main spins, so its couplings probably depend on the cell's size.", "No mesh was run in this host to show the one k-point's error. In most centres in 4H-SiC a mesh moves some shell's coupling by over a tenth in PBEsol, so some here are probably as rough."], "structure_in_HSE06": {"in_words": "One F lies on a 4-fold site of C, with 4 Si at 1.82 to 2.35 Å.", "atoms_as_element_x_y_z_spin": ["F 0.00 0.00 0.00 0.05", "Si 1.05 1.05 -1.05 0.04", "Si 1.13 -1.45 1.45 0.09", "Si -1.45 1.13 1.45 0.09", "Si -1.46 -1.45 -1.13 0.09"]}, "spin_on_all_atoms_by_element": {"HSE06": {"C": 0.17, "F": 0.05, "Si": 0.78}, "DD-PBE0": {"C": 0.18, "F": 0.05, "Si": 0.77}, "r²SCAN": {"C": 0.18, "F": 0.05, "Si": 0.78}, "PBEsol": {"C": 0.22, "F": 0.04, "Si": 0.74}}, "isotopes": {"¹⁹F": {"I": "1/2", "γ/2π_MHz/T": 40.078, "natural_abundance_percent": 100.0, "tests_on_radicals": {"with s-like spin": {"all_electron_a_in_HSE06_MHz": 999, "VASP's_error_percent": {"HSE06": -1, "r²SCAN": 7, "PBEsol": 0}}, "with pure p spin": {"all_electron_a_in_HSE06_MHz": 153, "VASP's_error_percent": {"HSE06": 32, "r²SCAN": 205, "PBEsol": 59}}, "VASP's_error_in_b_in_HSE06_percent": 1}}, "²⁹Si": {"I": "1/2", "γ/2π_MHz/T": -8.465, "natural_abundance_percent": 4.6832, "tests_on_radicals": {"with s-like spin": {"all_electron_a_in_HSE06_MHz": -416, "VASP's_error_percent": {"HSE06": 1, "r²SCAN": -5, "PBEsol": 2}}, "with pure p spin": {"all_electron_a_in_HSE06_MHz": -145, "VASP's_error_percent": {"HSE06": 3, "r²SCAN": -15, "PBEsol": 8}}, "VASP's_error_in_b_in_HSE06_percent": -1}}, "¹³C": {"I": "1/2", "γ/2π_MHz/T": 10.708, "natural_abundance_percent": 1.07, "tests_on_radicals": {"with s-like spin": {"all_electron_a_in_HSE06_MHz": 288, "VASP's_error_percent": {"HSE06": 1, "r²SCAN": 9, "PBEsol": 5}}, "with pure p spin": {"all_electron_a_in_HSE06_MHz": 83.2, "VASP's_error_percent": {"HSE06": 5, "r²SCAN": 40, "PBEsol": 19}}, "VASP's_error_in_b_in_HSE06_percent": 3}}}, "about_the_shells": "No symmetry was imposed on the runs. The approximate point group has those of the crystal's operations that keep the nearby atoms within 0.07 Å (0.2 Å in a flexible network, if its bonds match), and the main spins and their couplings within 15%, in HSE06 or on a mesh if one was run. Spins and tensors are averaged over it, since the supercell and its k-point often have less symmetry than the defect. Where they split like nuclei by more than that, the group found is too low. A shell is the nuclei of one element that lie about as far from the defect's middle and whose principal values match within about 5% of the largest, by symmetry or by chance. Its values are their mean, and its place, neighbours and axis are those of one of them. Only the defect's own atoms, those with the most spin and the most strongly coupled are given, and none that lies nearly as close to the defect's image in the next cell. The values are for one frozen structure, whose spin can be gathered on fewer atoms than ESR finds. A real centre that hops or tunnels between like distortions shows their average, and one on another of the host's sites may differ.", "approximate_point_group": "C3v", "shells": [{"nucleus": "¹⁹F", "count": 1, "role": "the defect's own", "place_Å": "0.00 0.00 0.00", "from_the_nearest_atom_with_the_most_spin_Å": 2.35, "neighbours": "1 Si at 1.82 Å", "spin_on_each_atom": {"HSE06": 0.049, "DD-PBE0": 0.047, "r²SCAN": 0.046, "PBEsol": 0.041}, "spin_in_its_sphere_in_HSE06": {"s": 0.011, "p": -0.004}, "isotropic_a_MHz": {"DD-PBE0": 1050, "r²SCAN": 1032}, "core's_part_of_a_in_HSE06_MHz": 27.3, "axial_b_MHz": {"HSE06": 5.08, "DD-PBE0": 4.81, "r²SCAN": 4.6, "PBEsol": 3.6}, "principal_values_in_HSE06_MHz": [1099, 1084, 1084], "axis_of_b_in_HSE06": "0.58 0.58 -0.58"}, {"nucleus": "²⁹Si", "count": 3, "role": "the one with the most spin in HSE06", "place_Å": "-1.45 1.13 1.45", "neighbours": "3 C at 1.81 to 1.82 Å", "spin_on_each_atom": {"HSE06": 0.092, "DD-PBE0": 0.089, "r²SCAN": 0.095, "PBEsol": 0.076}, "spin_in_its_sphere_in_HSE06": {"s": 0.004, "p": 0.042}, "isotropic_a_MHz": {"DD-PBE0": -23.8, "r²SCAN": -43.3}, "axial_b_MHz": {"HSE06": -13.9, "DD-PBE0": -13.6, "r²SCAN": -14.3, "PBEsol": -11.8}, "principal_values_in_HSE06_MHz": [-53.8, -12.3, -12.2], "axis_of_b_in_HSE06": "0.58 -0.57 -0.58"}, {"nucleus": "²⁹Si", "count": 1, "place_Å": "1.05 1.05 -1.05", "from_the_nearest_atom_with_the_most_spin_Å": 3.54, "neighbours": "1 F at 1.82 Å and 3 C at 1.83 Å", "spin_on_each_atom": {"HSE06": 0.035, "DD-PBE0": 0.035, "r²SCAN": 0.035, "PBEsol": 0.033}, "spin_in_its_sphere_in_HSE06": {"s": 0.001, "p": 0.016, "d": 0.001}, "isotropic_a_MHz": {"DD-PBE0": -6.77, "r²SCAN": -12.0}, "axial_b_MHz": {"HSE06": -5.42, "DD-PBE0": -5.46, "r²SCAN": -5.33, "PBEsol": -5.16}, "principal_values_in_HSE06_MHz": [-18.0, -1.71, -1.71], "axis_of_b_in_HSE06": "0.58 0.58 -0.58"}, {"nucleus": "¹³C", "count": 3, "place_Å": "-0.17 -4.52 4.52", "from_the_nearest_atom_with_the_most_spin_Å": 4.53, "neighbours": "4 Si at 1.87 to 1.89 Å", "spin_on_each_atom": {"HSE06": 0.005, "DD-PBE0": 0.005, "r²SCAN": 0.005, "PBEsol": 0.005}, "spin_in_its_sphere_in_HSE06": {"s": 0.002, "p": 0.001}, "isotropic_a_MHz": {"DD-PBE0": 16.2, "r²SCAN": 16.2}, "core's_part_of_a_in_HSE06_MHz": 0.22, "axial_b_MHz": {"HSE06": 0.23, "DD-PBE0": 0.24, "r²SCAN": 0.25, "PBEsol": 0.25}, "principal_values_in_HSE06_MHz": [16.8, 16.1, 16.1], "axis_of_b_in_HSE06": "0.39 0.65 -0.65"}, {"nucleus": "¹³C", "count": 6, "place_Å": "-4.53 4.20 0.16", "from_the_nearest_atom_with_the_most_spin_Å": 4.53, "neighbours": "4 Si at 1.87 to 1.89 Å", "spin_on_each_atom": {"HSE06": 0.004, "DD-PBE0": 0.004, "r²SCAN": 0.004, "PBEsol": 0.004}, "spin_in_its_sphere_in_HSE06": {"s": 0.002, "p": 0.001}, "core's_part_of_a_in_HSE06_MHz": 0.28, "axial_b_MHz": {"HSE06": 0.15, "DD-PBE0": 0.16, "r²SCAN": 0.17, "PBEsol": 0.17}, "principal_values_in_HSE06_MHz": [15.5, 15.0, 15.0], "axis_of_b_in_HSE06": "-0.60 0.65 -0.47"}, {"nucleus": "¹³C", "count": 3, "place_Å": "-0.16 -0.16 4.52", "from_the_nearest_atom_with_the_most_spin_Å": 3.57, "neighbours": "4 Si at 1.87 to 1.89 Å", "spin_on_each_atom": {"HSE06": 0.002, "DD-PBE0": 0.002, "r²SCAN": 0.002, "PBEsol": 0.002}, "spin_in_its_sphere_in_HSE06": {"s": 0.002}, "isotropic_a_MHz": {"r²SCAN": 11.5}, "core's_part_of_a_in_HSE06_MHz": 0.41, "axial_b_MHz": {"HSE06": 0.07, "DD-PBE0": 0.07, "r²SCAN": 0.06, "PBEsol": 0.06}, "principal_values_in_HSE06_MHz": [12.0, 11.7]}, {"nucleus": "¹³C", "count": 3, "place_Å": "-0.17 4.20 -4.20", "from_the_nearest_atom_with_the_most_spin_Å": 6.56, "neighbours": "4 Si at 1.88 to 1.89 Å", "spin_on_each_atom": {"HSE06": 0.002, "DD-PBE0": 0.002, "r²SCAN": 0.002, "PBEsol": 0.002}, "spin_in_its_sphere_in_HSE06": {"s": 0.001}, "isotropic_a_MHz": {"DD-PBE0": 10.5}, "core's_part_of_a_in_HSE06_MHz": 0.28, "axial_b_MHz": {"HSE06": 0.03, "DD-PBE0": 0.04, "r²SCAN": 0.04, "PBEsol": 0.04}, "principal_values_in_HSE06_MHz": [10.4]}, {"nucleus": "¹³C", "count": 3, "place_Å": "-0.16 4.19 0.16", "from_the_nearest_atom_with_the_most_spin_Å": 3.57, "neighbours": "4 Si at 1.88 to 1.89 Å", "spin_on_each_atom": {"HSE06": 0.001, "DD-PBE0": 0.001, "r²SCAN": 0.002, "PBEsol": 0.002}, "spin_in_its_sphere_in_HSE06": {"s": 0.001}, "isotropic_a_MHz": {"DD-PBE0": 10.2, "r²SCAN": 9.82}, "core's_part_of_a_in_HSE06_MHz": 0.34, "axial_b_MHz": {"HSE06": 0.07, "DD-PBE0": 0.07, "r²SCAN": 0.06, "PBEsol": 0.06}, "principal_values_in_HSE06_MHz": [10.2, 10.0, 9.96], "axis_of_b_in_HSE06": "0.17 0.97 -0.17"}], "agreement_between_methods": {"about": "Each is against HSE06. The overlap is 1 − Σ|s − s′|/Σ(|s| + |s′|) over all atoms, and is 1 where their spins are the same. The counts and the mean are over the shells above that have a principal value of 5 MHz or more in HSE06, and the mean is of the changes' sizes, in the principal value whose axis lies nearest to that of HSE06's largest.", "DD-PBE0": {"overlap_of_the_atoms'_spins": 0.99, "shells_with_the_same_sign_of_a": "8 of 8", "same_strongest_shell": true, "mean_change_in_the_largest_principal_value_percent": 2}, "r²SCAN": {"overlap_of_the_atoms'_spins": 0.97, "shells_with_the_same_sign_of_a": "8 of 8", "same_strongest_shell": true, "mean_change_in_the_largest_principal_value_percent": 9}, "PBEsol": {"overlap_of_the_atoms'_spins": 0.93, "shells_with_the_same_sign_of_a": "8 of 8", "same_strongest_shell": true, "mean_change_in_the_largest_principal_value_percent": 10}}, "host_crystal": {"space_group": "F-43m", "primitive_cell_Å": ["2.1783 -2.1783 0.0000", "-2.1783 0.0000 -2.1783", "2.1783 2.1783 0.0000"], "supercell_matrix": [[-3, 0, 3], [-3, 0, -3], [-3, -6, -3]], "nearest_image_Å": 13.1}, "run_times": ["a rough start in PBEsol or PBEsol+U, an HSE06 relaxation, and the couplings in HSE06 and then in the three other methods, in VASP (216 atoms): 8,153 s on 16 vCPUs (AMD EPYC)."]}